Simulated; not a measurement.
{"formula": "YMg2Co9", "space_group": "R-3m", "property": "plasma frequency and Fermi velocity", "method": {"name": "r²SCAN", "program": "The DFT code and BoltzTraP2 26.3.1", "known_error": "In our tests on 28 metals, its plasma frequencies missed the measured ones by 13% in the median and were mostly too high, most of all in the magnets Fe and FeSn, at 1.7 and 2.6 times the measured."}, "notes": ["BoltzTraP2 interpolated the bands from 7050 irreducible k-points. The sums over the Fermi surface are at 300 K, without spin–orbit coupling. The plasma frequency is Drude's, unscreened. All electrons are taken to have one mean free path λ, which isn't calculated. Correlations that make electrons heavier are left out.", "These are the figures of the magnetic order that is given, and can change much with that order.", "The remaining notes are on the crystal's structure and ground state.", "r²SCAN puts the magnetic metals Cr, Fe and Co too low in energy beside many of their compounds, so one that has been made can seem unstable, most of all where that element is among its competing phases.", "r²SCAN can give a metal moments that are too large, or that the real one lacks, and can choose the wrong order."], "caution": "The crystal's structure or ground state is in some doubt; see the notes after the results.", "values": {"plasma_frequency_eV": 3.96, "rms_fermi_velocity_1e5_m_per_s": 3.59, "resistivity_times_mean_free_path_1e-16_ohm_m2": 14.4, "lowest_plasma_frequency_eV": 3.68, "highest_plasma_frequency_eV": 4.1, "resistivity_times_mean_free_path_along_best_axis_1e-16_ohm_m2": 12.8, "resistivity_times_mean_free_path_along_worst_axis_1e-16_ohm_m2": 19.3, "spin_polarisation_of_current_percent": 61}, "structure": {"cell": {"a": 4.909, "c": 23.3}, "sites": [["Y", "3a", 0, 0, 0], ["Mg", "6c", 0, 0, 0.145], ["Co", "3b", 0, 0, 0.5], ["Co", "6c", 0, 0, 0.3338], ["Co", "18h", 0.1651, 0.8349, 0.2491]], "relaxed_in": "r²SCAN", "starting_structure": "a calculated one from the Alexandria database"}, "ground_state": {"method": "r²SCAN", "program": "dft", "energy_above_hull_meV_per_atom": 23, "magnetic_order": "ferromagnetic"}, "notes_on_the_results": {"notes": ["The plasma frequency is 4.10 eV in the ab plane and 3.68 along c, with a root mean square of 3.96.", "The resistivity times λ is 12.8 × 10⁻¹⁶ Ω m² in the ab plane and 19.3 along c, with a harmonic mean of 14.4.", "The mean plasma frequency is 3.56 eV for the majority spin and 1.74 eV for the minority spin, which add in squares. In these sums the two spins have 0.16 and 0.47 states per eV and atom, with root-mean-square velocities of 6.45 and 1.82 × 10⁵ m/s. With one relaxation time, the current's spin polarisation is 61%, in favour of the majority spin.", "The remaining notes are on the crystal's structure and ground state.", "In its magnetic order, a distortion strains the crystal by up to 0.7%, which is averaged out in the structure that is given."]}, "run_times": {"this_property": ["r²SCAN single point with band energies, 34 runs (12 atoms, 576 k-points, spin-polarised): from 40 s (bands at 141 k-points) to 83 s (bands at 320 k-points) on 16 vCPUs (AMD EPYC), summing to 32 min.", "BoltzTraP2, band interpolation and Boltzmann transport, 4 runs (12 atoms): from 20 s (19 bands, 141 irreducible k-points) to 57 s (20 bands, 2,573 irreducible k-points) on 4 vCPUs (AMD EPYC), summing to 2.1 min.", "BoltzTraP2, band interpolation and Boltzmann transport (12 atoms, 20 bands, 7,050 irreducible k-points): 2.3 min on 32 vCPUs (Intel Xeon).", "Together these used 10 vCPU-hours."]}}